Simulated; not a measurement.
{"formula": "PbTa2V2O11", "space_group": "R-3m", "property": "refractive index and optical absorption", "method": {"name": "r²SCAN by independent particles, moved to HSE06's gap, without excitons, local fields, phonons or spin–orbit coupling", "program": "dft", "known_error": "In our tests on 54 crystals with direct gaps over 1.2 eV, it missed the refractive index measured below the gap by 3% on average, while Abbe numbers were about a quarter too high, and absorption near the edge was often only half the measured."}, "notes": ["If p, d or f levels of Pb form a band edge, spin–orbit coupling mixes them, which can brighten a weak or forbidden transition, though not one that parity forbids, and can shrink the spread between polarisations.", "The onsets share the error of HSE06's gap. In our tests on 35 oxides of early transition metals to which it gave over 4 eV, HSE06's gap was always wider than the measured one, mostly an edge of absorption, by 1.0 eV on average.", "The remaining notes are on the crystal's structure and ground state.", "In our tests on thirteen oxides of pentavalent V, the gap in r²SCAN was from 13% narrower than the measured one to 30% wider, and more often wider.", "With spin–orbit coupling a gap in r²SCAN is usually too narrow, so it needn't be nearer the real one than the gap without."], "caution": "Some of these results are doubtful; see the notes after them.", "structure": {"cell": {"a": 5.558, "c": 27.06}, "sites": [["Pb", "3a", 0, 0, 0], ["Ta", "6c", 0, 0, 0.1292], ["V", "6c", 0, 0, 0.3933], ["O", "6c", 0, 0, 0.3331], ["O", "9d", 0.5, 0, 0.5], ["O", "18h", 0.1609, 0.8391, 0.0793]], "relaxed_in": "r²SCAN", "starting_structure": "a calculated one from the Open Quantum Materials Database"}, "values": {"refractive_index_at_long_wavelengths": 2.09, "electronic_permittivity": 4.37, "refractive_index_at_589_nm": 2.16, "refractive_index_at_589_nm_by_polarisation": {"across c": 2.15, "along c": 2.18}, "birefringence_at_long_wavelengths": 0.042, "birefringence_at_589_nm": 0.036, "abbe_number": 22, "onset_of_direct_absorption_at_1_per_μm_eV": 4.36, "onset_above_band_gap_eV": 0.22, "onset_of_direct_absorption_at_10_per_μm_eV": 4.75, "direct_absorption_at_589_nm_per_μm": 0, "efficiency_of_an_ideal_solar_cell_0.5_μm_thick_by_direct_absorption_percent": 0.0}, "ground_state": {"method": "r²SCAN", "program": "dft", "energy_above_hull_meV_per_atom": 12, "magnetic_order": "none"}, "notes_on_the_results": {"notes": ["Every transition is moved up by 1.04 eV, which makes the least direct gap 4.14 eV, as in HSE06. That is also its band gap, to within 0.02 eV.", "The transition across r²SCAN's least direct gap, at Γ, is weak: its Kane energy 2|p|²/m is 0.10 eV, as a mean over polarisations (0.16 across c and 0.00 along c). That is summed over the 2 transitions within about 0.03 eV of the lowest. The first transition at that point whose mean Kane energy is 1 eV or more lies 0.63 eV higher.", "Some polarisation reaches 1 per μm at 4.34 eV, and at 4.44 eV all of them do, a spread of 0.10 eV. By axis, it is first reached at 4.44 eV across c and 4.34 eV along c.", "Up to 11 eV, the mean ε₂, smoothed, has peaks of 6.7 at 6.1 eV, 6.1 at 7.2 eV and 5.4 at 8.9 eV.", "Spin–orbit coupling, which is left out, narrows the least direct gap by 0.11 eV, and may move the onsets by as much."]}, "run_times": {"this_property": ["HSE06 single point with band energies (16 atoms, 25 k-points, bands at 3 k-points): 18 s on 16 vCPUs (AMD EPYC).", "r²SCAN single point with independent-particle optics, 2 runs (16 atoms, 64 k-points): 13 s (1 k-point for the optics, 47 empty bands) and 11 min (71 empty bands) on 4 vCPUs (AMD EPYC).", "Together these used 51 vCPU-minutes."]}}